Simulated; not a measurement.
{"material": "amorphous Ge₂₅As₅Se₄₇Te₂₃", "family": "selector and phase-change alloys", "design": {"base": "Se", "second": "As", "second_percent": 5, "third": "Ge", "third_percent": 25, "fourth": "Te", "fourth_percent": 23}, "nominal_atomic_percent": {"As": 5.0, "Ge": 25.0, "Se": 47.0, "Te": 23.0}, "method": "One cell of this glass, which learned potentials quenched from the melt and DFT then relaxed. One cell's values scatter about the glass's. The melts were cooled under a load, which was chosen to bring six trial glasses near their measured densities. So fast a quench leaves more disorder than a real glass has, and the composition may really crystallise or unmix. VASP then calculated the cells in r²SCAN+rVV10 at one k-point, without spin. A cell counts as relaxed if no force is over 0.15 eV/Å. A learned potential proposes how the ions follow a strain or a field, and directions in which it slides are pinned. That can leave one cell's modulus a fifth too high. The moduli are Voigt's averages, an upper bound. Neighbours are counted within 0.4 Å of the sum of their covalent radii but not across four-membered rings, and their means are over the atoms. The mean bond length averages each kind of bond's median. The formation energy is from the elements' crystals and molecules, whose runs had their own cutoff and k-meshes, with no correction. The electrons' responses are plain r²SCAN's. The spectrum is of independent electrons on a finer mesh, with the empty bands raised by HSE06's shift. Tauc's line is fitted where α is 100,000 to 400,000 per cm. The index is at 1550 nm, from that spectrum alone. The index leaves out the defects' absorption, below the Tauc gap or under 0.25 eV in r²SCAN. A nearly gapless cell's index can be a fifth from the others'.", "check_against_measurements": {"summary": "Against measurements on chalcogenide films and glasses, this method's mean error, and its root-mean-square error in a change, were: density 3% low and 4% (32 cases, and 1 with no value); Young's modulus 14% low and 20% (32 cases); index 7% high and 11% (18 cases); dielectric constant κ 4% high and 24% (8 cases, and 2 with no value); Tauc gap 22% low and 29% (27 cases). Over amorphous materials of all sorts, they were 1% high and 2% for 50 bond lengths, and 1% high and 13% for 53 coordination numbers. Between like materials the Tauc gap did no better than predicting no change. There were too few cases to judge dielectric constant κ. No formation energy or thermal conductivity was compared.", "properties": {"density": {"bar": "met", "least_change_taken_as_resolved": "10%"}, "Young's modulus": {"bar": "missed, with an error in a change of 20%, against a bar of 13% and 44% for predicting no change", "least_change_taken_as_resolved": "22%"}, "refractive index": {"bar": "missed, with an error in a change of 11%, against a bar of 3.5% and 22% for predicting no change", "least_change_taken_as_resolved": "13%"}, "mean bond length": {"bar": "missed, with an error in a change of 2.7% among films, against a bar of 2% and 22% for predicting no change", "least_change_taken_as_resolved": "4%"}, "mean coordination number": {"bar": "missed, with an error in a change of 13% (15% among films), against a bar of 10% and 69% for predicting no change", "least_change_taken_as_resolved": "17%"}}, "failed": {"Tauc gap, between like materials": "an error in a change of 29%, against a bar of 9% and 24% for predicting no change"}}, "atoms_in_the_cell": {"As": 4, "Ge": 25, "Se": 47, "Te": 23}, "density_g_per_cm3": 4.588, "youngs_modulus_gpa": 16.239, "mean_coordination": 2.545, "mean_bond_length_angstrom": 2.47, "formation_energy_ev_per_atom": -0.096, "static_dielectric_constant": 11.338, "refractive_index": 2.91, "tauc_gap_ev": 1.151, "bulk_modulus_gpa": 12.567, "shear_modulus_gpa": 6.32, "electronic_dielectric_constant": 7.958, "hse06_gap_between_levels_at_gamma_ev": 1.095, "failures": [], "structure_from_the_learned_potential": {"cubic_cell_side_angstrom": 14.744, "positions_angstrom": {"As": [[6.146, 6.465, 11.019], [3.711, 10.873, 4.316], [9.848, 13.411, 14.386], [11.606, 12.043, 0.759]], "Ge": [[0.519, 5.232, 6.645], [10.808, 11.715, 8.235], [6.127, 14.044, 9.203], [11.754, 1.258, 13.416], [6.192, 8.455, 1.429], [10.231, 4.523, 13.298], [1.087, 14.374, 11.688], [2.893, 1.35, 14.698], [8.862, 10.909, 6.728], [14.334, 8.782, 12.169], [6.229, 13.695, 5.693], [12.413, 7.001, 0.103], [6.863, 4.592, 3.755], [8.563, 9.426, 10.021], [11.346, 10.752, 4.153], [12.374, 0.502, 7.235], [3.255, 4.347, 2.348], [3.249, 7.935, 2.295], [12.126, 8.87, 10.066], [2.436, 3.905, 8.606], [12.306, 3.903, 6.144], [1.055, 0.479, 8.749], [14.587, 14.287, 0.242], [8.046, 4.047, 12.074], [5.197, 1.414, 2.875]], "Se": [[3.092, 0.628, 12.452], [2.47, 6.202, 11.489], [11.925, 2.639, 8.166], [7.611, 0.738, 6.397], [11.673, 3.179, 12.006], [12.379, 10.129, 12.068], [9.923, 9.269, 5.345], [7.53, 11.831, 4.978], [12.954, 4.864, 0.986], [11.26, 8.371, 1.672], [1.733, 13.174, 9.736], [0.116, 12.787, 13.149], [5.21, 1.37, 0.508], [10.047, 11.972, 2.575], [2.89, 5.315, 6.719], [1.906, 6.162, 3.158], [14.214, 7.282, 6.201], [14.694, 0.313, 6.676], [5.213, 8.159, 3.632], [12.327, 12.378, 5.591], [10.413, 3.07, 4.91], [14.388, 3.661, 5.063], [13.978, 1.674, 14.172], [14.603, 7.816, 14.343], [13.86, 7.298, 10.377], [8.485, 6.325, 3.589], [4.655, 13.342, 7.444], [7.989, 1.741, 11.541], [5.021, 13.887, 3.612], [7.974, 5.222, 9.993], [10.136, 7.676, 9.667], [6.127, 5.099, 13.025], [11.885, 13.745, 8.99], [9.66, 11.498, 10.401], [1.86, 14.565, 1.446], [10.156, 0.959, 0.42], [7.237, 9.768, 8.067], [14.548, 1.337, 10.59], [3.068, 1.675, 8.106], [13.135, 13.52, 1.903], [3.624, 4.388, 10.614], [8.303, 14.144, 8.227], [3.4, 2.575, 3.927], [10.883, 6.808, 13.023], [5.474, 5.003, 1.844], [0.139, 4.334, 8.829], [12.588, 10.12, 8.123]], "Te": [[0.531, 11.173, 6.289], [2.696, 9.418, 6.29], [4.201, 7.744, 14.627], [2.111, 12.956, 4.851], [6.931, 10.912, 1.096], [10.545, 4.104, 1.139], [9.001, 3.842, 7.035], [8.293, 6.883, 1.123], [6.237, 13.602, 13.135], [2.08, 10.235, 2.373], [2.861, 8.261, 9.892], [7.653, 2.12, 3.321], [11.139, 13.852, 12.173], [4.674, 11.964, 14.672], [11.227, 0.007, 4.989], [11.87, 6.356, 6.834], [2.029, 3.798, 0.135], [5.814, 1.775, 10.067], [7.178, 8.702, 12.101], [5.842, 12.099, 10.869], [13.235, 9.415, 3.015], [6.37, 4.717, 6.306], [1.938, 9.958, 11.801]]}}, "structure_relaxed_by_dft": {"cubic_cell_side_angstrom": 14.692, "positions_angstrom": {"As": [[6.142, 6.498, 11.014], [3.603, 10.865, 4.105], [9.758, 13.479, 14.429], [11.565, 12.097, 0.82]], "Ge": [[0.568, 5.246, 6.644], [10.712, 11.735, 8.205], [5.848, 14.014, 9.122], [11.779, 1.312, 13.399], [6.146, 8.466, 1.458], [10.216, 4.538, 13.268], [1.159, 14.173, 11.674], [3.046, 1.187, 14.581], [8.787, 10.828, 6.765], [14.325, 8.817, 12.18], [6.152, 13.643, 5.628], [12.433, 7.049, 0.174], [6.851, 4.574, 3.739], [8.521, 9.376, 10.022], [11.308, 10.746, 4.217], [12.271, 0.56, 7.252], [3.272, 4.271, 2.227], [3.152, 7.867, 2.146], [12.076, 8.939, 10.114], [2.452, 3.904, 8.652], [12.289, 3.922, 6.078], [1.04, 0.491, 8.76], [14.605, 14.252, 0.288], [8.04, 4.014, 12.037], [5.251, 1.388, 2.789]], "Se": [[3.291, 0.193, 12.433], [2.4, 6.269, 11.394], [11.888, 2.726, 8.15], [7.513, 0.711, 6.444], [11.784, 3.261, 12.022], [12.319, 10.109, 12.176], [9.899, 9.229, 5.366], [7.434, 11.716, 5.026], [12.945, 4.917, 1.12], [11.323, 8.537, 1.621], [1.602, 13.035, 9.632], [0.06, 12.694, 13.17], [5.353, 1.314, 0.433], [10.029, 12.01, 2.653], [2.944, 5.34, 6.773], [1.793, 6.049, 2.917], [14.161, 7.249, 6.043], [14.581, 0.334, 6.707], [5.041, 8.083, 3.602], [12.172, 12.397, 5.719], [10.356, 3.019, 4.916], [14.388, 3.659, 5.04], [14.035, 1.693, 14.128], [14.661, 7.734, 14.273], [13.86, 7.399, 10.333], [8.43, 6.354, 3.638], [4.447, 13.361, 7.275], [7.751, 1.685, 11.714], [5.112, 13.801, 3.46], [7.924, 5.185, 9.941], [10.143, 7.651, 9.735], [6.139, 5.109, 13.006], [11.484, 13.887, 9.002], [9.545, 11.47, 10.407], [1.959, 14.46, 1.47], [10.164, 1.096, 0.468], [7.245, 9.515, 8.024], [14.668, 1.353, 10.715], [3.054, 1.668, 8.058], [13.059, 13.633, 1.939], [3.631, 4.419, 10.66], [8.089, 14.029, 8.285], [3.426, 2.517, 3.834], [10.883, 6.827, 13.042], [5.48, 5.003, 1.816], [0.144, 4.355, 8.824], [12.598, 10.27, 8.242]], "Te": [[0.325, 10.885, 5.818], [2.595, 9.24, 5.937], [4.252, 7.761, 14.475], [1.931, 12.866, 4.735], [6.722, 11.002, 1.419], [10.549, 4.137, 1.167], [9.013, 3.808, 7.079], [8.308, 6.99, 1.191], [6.847, 12.562, 12.641], [2.035, 10.204, 2.108], [2.847, 8.348, 9.863], [7.69, 2.121, 3.245], [11.115, 13.806, 12.246], [4.824, 12.015, 14.468], [11.107, 0.119, 4.992], [11.878, 6.358, 6.851], [2.195, 3.652, 14.643], [5.664, 1.787, 10.095], [7.203, 8.669, 12.141], [5.318, 11.917, 10.492], [13.307, 9.54, 3.115], [6.343, 4.562, 6.286], [2.006, 9.968, 11.882]]}}, "run_times": ["melt and quench on a learned NEP in LAMMPS, and an anneal on PET-MAD-S 1.6, 6 runs (99 to 101 atoms): 817 to 924 s each on 4 vCPUs (AMD EPYC).", "r²SCAN+rVV10 relaxation in VASP, 6 runs (99 to 101 atoms): 626 to 1,415 s each on 16 vCPUs (AMD EPYC, Intel Xeon).", "r²SCAN response to a field in VASP, 4 runs (99 to 101 atoms): 1,009 to 3,460 s each on 16 vCPUs (AMD EPYC, Intel Xeon).", "r²SCAN+rVV10 force constants in VASP, 4 runs (99 to 101 atoms): 547 to 832 s each on 16 vCPUs (AMD EPYC, Intel Xeon).", "r²SCAN+rVV10 elastic constants in VASP, 6 runs (99 to 101 atoms): 706 to 1,048 s each on 16 vCPUs (AMD EPYC, Intel Xeon).", "HSE06 levels in VASP, 4 runs (99 to 101 atoms): 148 to 216 s each on 16 vCPUs (AMD EPYC, Intel Xeon).", "r²SCAN optical spectrum in VASP, 4 runs (99 to 101 atoms): 514 to 661 s each on 16 vCPUs (AMD EPYC)."]}